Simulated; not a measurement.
{"formula": "ScNi2", "space_group": "Fd-3m", "property": "relaxed structure and ground state", "method": {"name": "r²SCAN", "program": "VASP 6.6.1", "in_general": "The crystal is relaxed with density functional theory in VASP, a plane-wave PAW code, using r²SCAN, a meta-GGA functional, with spin. DFT starts from a learned potential's guess (PET-MAD or PET-OMat) where that lies near the starting structure, and from the starting structure too where the guess goes far. A few collinear magnetic orders are tried wherever a moment survives, and the relaxation keeps the starting symmetry unless such an order lowers it. All this is at 0 K, for perfectly ordered crystals, without zero-point energy, spin–orbit coupling, a Hubbard U or long-range dispersion forces. VASP gives the energies, forces and stresses, and our own optimiser moves the atoms and the cell, with the stress corrected for the finite cutoff."}, "values": {"volume_Å3_per_atom": 13.36, "density_g_per_cm3": 6.72, "formation_energy_eV_per_atom": -0.488, "cohesive_energy_eV_per_atom": 4.92, "band_gap_eV": 0.0, "magnetic_order": "none"}, "structure": {"origin_choice": 2, "cell": {"a": 6.845}, "sites": [["Sc", "8a", 0.125, 0.125, 0.125], ["Ni", "16d", 0.5, 0.5, 0.5]], "relaxed_in": "r²SCAN", "starting_structure": "a measured one from the Crystallography Open Database", "before_relaxation": {"space_group": "Fd-3m", "origin_choice": 2, "cell": {"a": 6.906}, "sites": [["Sc", "8a", 0.125, 0.125, 0.125], ["Ni", "16d", 0.5, 0.5, 0.5]]}}, "measured": ["Measured at an unlisted temperature: a = 6.906 Å (Izvestiya Akademii Nauk SSSR, Metally, page 203, 1984; COD 1522484). The relaxed volume is 2.6% smaller."], "notes_on_the_results": {"notes": ["Relaxed ScNi₂: space group Fd-3m, 6 atoms in the primitive cell, 13.36 Å³ per atom, 6.72 g/cm³", "Neighbours: Sc has 12 Ni at 2.84 Å and 4 Sc at 2.96 Å. Ni has 6 Ni at 2.42 Å and 6 Sc at 2.84 Å [icosahedron].", "Formation energy: −0.488 eV per atom, from hcp Sc (space group P6_3/mmc, ferromagnetic in r²SCAN, unlike the real metal; the moments lower it by about 40 meV per atom) and ferromagnetic fcc Ni (space group Fm-3m).", "Cohesive energy: 4.92 eV per atom, from free atoms. The elements' own are Sc 4.02, Ni 4.63. These all leave out spin–orbit coupling, which usually lowers a free atom's energy more than a bound one's, and so would probably lower the crystal's cohesive energy by up to about 0.06 eV per atom.", "Magnetism: no moments. No lower state came from starting with parallel spins.", "Band gap (r²SCAN): none, so it is a metal. The density of states at the Fermi level, averaged over about 0.1 eV, is 0.64 per eV per atom."]}, "run_times": {"this_calculation": ["VASP, r²SCAN single point, 5 runs (6 atoms): from 1.8 min (7×7×7 k-mesh, light settings) to 3.0 min (7×7×7 k-mesh, spin-polarised, light settings) on 4 vCPUs (AMD EPYC), summing to 12 min.", "The learned potential PET-OMat, finite-difference Hessian to precondition DFT's relaxation (6 atoms): 14 s on 4 vCPUs (AMD EPYC).", "VASP, r²SCAN relaxation (6 atoms, 6×6×6 k-mesh, 2 steps): 3.5 min on 4 vCPUs (AMD EPYC).", "VASP, r²SCAN single point with band energies (6 atoms, 8×8×8 k-mesh, bands at 68 k-points): 5.8 min on 4 vCPUs (AMD EPYC).", "Together these used 86 vCPU-minutes."]}}